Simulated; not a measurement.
{"formula": "FeI2", "space_group": "C2/m", "property": "each d shell's own U and V, and the gap and moments with them", "method": {"name": "linear response for U and V, starting from the crystal as relaxed in r²SCAN+U+rVV10 (U = 2.5 eV on Fe)", "program": "dft", "settings": {"element": "Fe"}, "run_in": "PBEsol+U+V", "as_run": ["The DFT code calculated U and V by linear response in PBEsol, in the ground state's magnetic order and with no atom moved, and repeated that until they were self-consistent."], "by_quantity": ["band gap, spin moment of Fe: PBEsol with its own U and V"], "in_general": "U, the repulsion within a d shell, and V, that with the ligands' p shells, come from their occupations' response to shifted levels, self-consistently in PBEsol, on the ground state's structure and magnetic order. A U belongs to its functional and orbitals, here the 2+ ions'. Gaps missed measured ones by 0.7 eV on average. A 3d oxide's valence top can be falsely O p, as in LiCoO₂. The DFT code calculates the states, their responses and each U and V. Our own scripts take means, gaps and orbitals' shares from its outputs, and the middle of any V that it gives only as a range.", "caveats": ["U and V are calculated, but the orbitals on which they act were chosen here partly for giving gaps nearer to some measured ones, perhaps including this crystal's."]}, "notes": ["The DFT code calculated U and V by linear response in PBEsol, in the ground state's magnetic order and with no atom moved, and repeated that until they were self-consistent."], "values": {"mean_U_by_linear_response_in_eV": 5.22, "mean_V_to_the_ligands_by_linear_response_in_eV": -0.04, "band_gap_by_PBEsol+U+V_in_eV": 2.11, "largest_moment_of_an_atom_by_PBEsol+U+V_in_μB": 3.67, "d_share_of_the_valence-band_top_by_PBEsol+U+V_in_%": 5}, "structure": {"cell": {"a": 7.097, "b": 4.024, "c": 6.782, "beta": 90.2}, "sites": [["Fe", "2a", 0, 0, 0], ["I", "4i", 0.3333, 0, 0.7599]], "relaxed_in": "r²SCAN+U+rVV10 (U = 2.5 eV on Fe)", "starting_structure": "a calculated one from the Materials Project"}, "notes_on_the_results": {"notes": ["U: Fe 5.22 eV. V: Fe–I −0.04 eV at 2.84 Å. The Fe–I bonds of 2.88 Å take the V of those of 2.84 Å, here and in the mean, since they join the same two atoms of the cell. Where the d atoms and their ligands form no network in three dimensions, as here, the response fixes U − V much better than either, and V can come out near zero or under it.", "Raising the d levels of one Fe atom drives electrons out of its shell at 0.118 per eV with the potential held, and at 0.0707 once the other electrons have responded. U is roughly the difference of those two rates' reciprocals.", "Occupations of the natural d orbitals, out of 1: Fe, 6.23 electrons, majority 1.00 × 5 and minority 0.98, 0.14, 0.11, 0.02 × 2.", "Band gap: U and V give 2.11 eV, the same U alone gives 2.12 eV, and plain PBEsol gives none.", "Moments within atomic spheres, with U and V, with the same U alone and with neither, in turn: Fe 3.67, 3.67 and 3.44 μB.", "Within 0.3 eV of the k-mesh's band edges, the valence band is 94% I p and 5% Fe d, and the conduction band 87% Fe d. Here d is counted on the 2+ ions' orbitals.", "The electrons can settle in more than one state. A run from free atoms, at a first guess of U, ends in a state 3 meV per atom above the one that was followed."]}, "run_times": {"this_calculation": ["PBEsol+U+V self-consistent Hubbard parameters by DFPT with ground states and bands (6 atoms, 9 k-points, 9-point q-mesh, spin-polarised): 2.9 min on 16 vCPUs (AMD EPYC)."]}}